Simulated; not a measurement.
{"formula": "HfSnBi", "space_group": "P4/nmm", "property": "electric field gradients and quadrupole couplings", "method": {"name": "r²SCAN+rVV10", "program": "dft", "known_error": "In our tests on 74 crystals, 83 quadrupole couplings of various elements lay typically 10% from the measured ones, and within 25% four times in five, though small ones can be far off."}, "notes": ["The gradients are for atoms at rest. Vzz is the tensor's principal value of largest size. A coupling is the size of eQVzz/h, for the isotope's tabulated quadrupole moment Q (Stone, IAEA, INDC(NDS)-0833, 2021, and for Bi arXiv:2503.19488). The gradients are calculated with harder PAW data than usual, which can change the gradients at elements other than Bi by about a tenth.", "Spin–orbit coupling is left out, which can move the gradients at and beside Hf, Sn and Bi. In our tests it moved some heavy elements' by next to nothing, and Bi's in Bi₂Se₃ by over half."], "caution": "Some of these results are doubtful; see the notes after them.", "structure": {"origin_choice": 2, "cell": {"a": 4.069, "c": 8.824}, "sites": [["Hf", "2c", 0.25, 0.25, 0.2596], ["Sn", "2a", 0.75, 0.25, 0], ["Bi", "2c", 0.25, 0.25, 0.6188]], "relaxed_in": "r²SCAN+rVV10", "starting_structure": "a calculated one from the Alexandria database"}, "values": {"sites": {"Hf": {"Vzz_1e21_V_per_m2": -6.97, "asymmetry": 0.0, "isotope": "177Hf", "quadrupole_coupling_size_MHz": 568, "highest_NQR_line_MHz": 122}, "Sn": {"Vzz_1e21_V_per_m2": -21.4, "asymmetry": 0.0}, "Bi": {"Vzz_1e21_V_per_m2": 16.2, "asymmetry": 0.0, "Vzz_axis": "along c (towards a neighbouring Hf)", "isotope": "209Bi", "quadrupole_coupling_size_MHz": 165, "highest_NQR_line_MHz": 27.6}}}, "ground_state": {"method": "r²SCAN+rVV10", "program": "dft", "energy_above_hull_meV_per_atom": 24, "magnetic_order": "none"}, "notes_on_the_results": {"notes": ["By Löwdin's projections, Bi's p orbital along the axis of Vzz holds 1.11 electrons, and the two across it 1.17 each on average. These counts move charge from anions to cations, so they compare only between sites with like neighbours, and to about 0.03 electron. In our tests an imbalance of under 0.2 electron followed the gradient poorly.", "At Hf and Sn, a coarser mesh of k-points may change the gradient by up to a quarter, or by 0.04 × 10²¹ V/m² where it is small.", "The remaining notes are on the crystal's structure and ground state.", "Spin–orbit coupling takes the ground state's density of states at the Fermi level from 0.42 to 0.30 per eV per atom."]}, "run_times": {"this_property": ["r²SCAN+rVV10 single point with electric field gradients (6 atoms, 2,700 k-points, 800 eV cutoff): 31 s on 16 vCPUs (AMD EPYC).", "r²SCAN+rVV10 single point with electric field gradients (6 atoms, 1,210 k-points, 800 eV cutoff): 53 s on 4 vCPUs (AMD EPYC).", "r²SCAN+rVV10 single point (6 atoms, 576 k-points): 20 s on 4 vCPUs (AMD EPYC).", "Together these used 13 vCPU-minutes."]}}